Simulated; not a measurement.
{"formula": "CuScTe2", "space_group": "C2/m", "property": "band gap", "method": {"name": "HSE06, without phonons or spin–orbit coupling, but for the values that name the coupling", "program": "dft", "known_error": "In our tests on 80 compounds of Cu or Ag, HSE06 missed the measured gap by 0.35 eV on average, and was usually too narrow."}, "notes": ["The change that spin–orbit coupling makes to the gap is from HSE06 made self-consistent with it.", "Coordinates of k are in the reciprocal axes of the conventional cell.", "The remaining notes are on the crystal's structure and ground state.", "The ground state's two gaps alone don't show whether spin–orbit coupling has inverted the bands."], "caution": "The crystal's structure or ground state is in some doubt; see the notes after the results.", "values": {"band_gap_eV": 0.73, "gap_type": "indirect", "valence_top_at": "Γ", "conduction_bottom_at": "zone-boundary point k = (0.5, 0.5, −0.5)", "least_direct_gap_eV": 0.88, "least_direct_gap_at": "Γ", "band_gap_with_spin_orbit_eV": 0.48, "least_direct_gap_with_spin_orbit_eV": 0.63}, "structure": {"cell": {"a": 15.099, "b": 4.141, "c": 7.174, "beta": 116.93}, "sites": [["Cu", "4i", 0.0642, 0, 0.4122], ["Sc", "4i", 0.2606, 0, 0.2764], ["Te", "4i", 0.1276, 0, 0.8107], ["Te", "4i", 0.3795, 0, 0.7236]], "relaxed_in": "r²SCAN+rVV10", "starting_structure": "a calculated one, made by putting other elements into a structure from the Materials Project or the Crystallography Open Database and relaxing it with the learned potential PET-OMat"}, "ground_state": {"method": "r²SCAN+rVV10", "program": "dft", "energy_above_hull_meV_per_atom": 14, "band_gap_eV": 0.3, "band_gap_with_spin_orbit_eV": 0.1, "magnetic_order": "none"}, "notes_on_the_results": {"notes": ["The remaining notes are on the crystal's structure and ground state.", "Another structure of this formula, one built by analogy with a form of AgScS₂, in space group R3m, lies 6 meV per atom below the crystal."]}, "run_times": {"this_property": ["HSE06 single point with band energies, 4 runs (8 atoms): from 17 s (80 k-points, bands at 3 k-points) to 24 s (48 k-points, bands at 5 k-points) on 16 vCPUs, summing to 80 s.", "HSE06 single point, 2 runs (8 atoms): 29 s (48 k-points) and 50 s (80 k-points) on 16 vCPUs (AMD EPYC).", "HSE06+SOC single point with band energies, 2 runs (8 atoms, 48 k-points): 2.1 min (bands at 1 k-point) and 2.7 min (bands at 5 k-points) on 16 vCPUs (AMD EPYC).", "Together these used 2.0 vCPU-hours."]}}